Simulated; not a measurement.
{"property": "capture of carriers at a defect's level", "host": "silicon", "formula": "Si", "space_group": "Fd-3m", "defect": "As on a site of Si next to As on a site of Si", "symbol": "As_Si–As_Si", "level": "(+2/+1)", "series": ["Capture at the levels of As_Si–As_Si in silicon", "Capture at the (+2/+1) level of As_Si in silicon, alone and with a neighbouring defect"], "method": "Every value is calculated by DFT, and not measured, in our plane-wave PAW DFT code. Each is under its method's name: the screened hybrid HSE06; DD-r²SCAN, which is r²SCAN with a share of 1/ε∞ = 0.089 of unscreened exact exchange; the middle-range hybrid HISS; or plain r²SCAN, whose gap is too narrow. The cell has 216 sites, on r²SCAN's lattice, with a shifted 2×2×2 k-mesh and smooth cutoffs centred on 300 eV (HSE06 and HISS) and 390 eV (DD-r²SCAN and r²SCAN). Each charge's start came from a search of many sites, shapes and spins in r²SCAN and HSE06, on an earlier build. HSE06 relaxed those starts. To find two states that a downhill path joins, one charge's structure is then given the other charge and relaxed. Each method relaxed both states at those spins, and followed each along the line through the minima, with closed shells kept unpolarised. Lower electronic states were searched for at both minima's structures, and not at the other points. The points take a looser SCF tolerance than the default, which moved a test's energy by under 0.2 meV. Where the carrier leaves its orbital on the defect, the difference of the two curves is extended as a straight line. Levels have Kumagai and Oba's correction (Phys. Rev. B 89, 195205), and count from that method's own band edges. Cross-sections follow Alkauskas, Yan and Van de Walle (Phys. Rev. B 90, 075202), on each method's anharmonic curves. All take HSE06's electron–phonon coupling with the bands within 26 meV of the edge, uncorrected for the cell's charge, and a point charge's Sommerfeld factor at HSE06's harmonic mean mass. That analysis is by our own code. There is no spin–orbit coupling, dispersion term, vibrational entropy or narrowing of the gap by vibrations.", "lab_check": {"result": "This kind missed most of the marks that were set before it was compared with measurements. Only its levels passed. The figures are HSE06's, mostly for Si, Ge and GaN, and no gate oxide or silicon nitride was checked.", "levels": "Passed in HSE06 and DD-r²SCAN, and missed in the other two. 55 of 57 were found, and missed by 0.13 eV on average (10% of the gap), and by up to 0.67. DD-r²SCAN's missed by 0.13, HISS's by 0.18 and r²SCAN's by 0.28. Differences within a host missed by 0.14 eV, which is 90% of their mean size, though those over 0.2 eV had the right sign in 93% of pairs. The only three in oxides (Ga₂O₃ and ZnO) were all about 0.4 eV too shallow (34 to 71% of their depth). HSE06's gaps of GaN and AlN are 8% too narrow, and the other hybrids' 5 to 16% too wide. Oxides' gaps may be further off.", "relaxation_energies": "Missed. 20 were too large by 0.17 eV on average (53% of the measured mean), as an offset and not a factor, and the other hybrids' were larger still. In GaN about 0.07 eV of that comes from how the measured ones are defined. Changes within a host were good to 28%, and those over 0.1 eV had the right sign in 96% of pairs. Ten phonon energies were 37% too low, largely as they leave out the ions beyond the cell.", "light": "Missed. All 16 energies were too low, by 0.45 eV on average (17%; DD-r²SCAN's missed by 12% and HISS's by 11%) and by up to 1.3 in ZnO, though changes over 0.2 eV within a host all had the right sign. Ten widths in GaN were within 11% on average, but their order was unreliable.", "cross_sections": "Missed badly. 30 of 44 got a value. The 16 that release under three times their relaxation energy were off by a median factor of 10, and by up to 10⁵. The other 14 were off by a median factor of about 6,000, and by up to 10¹⁰ or more, nearly all too low, as were all 7 at attractive centres.", "barriers": "Missed. The cross-sections' own had a value for only 11, which missed by 0.02 eV on average, or as much as their size. Of the 16 classical barriers on the curves, 8 were under 0.1 eV, and the rest were 0.12 to 2.3 eV. So a high barrier or a small cross-section here doesn't show that the real capture is slow."}, "known_error": "A random sample, of 69 levels of 25 defects, was repeated in HSE06 in a cell about twice as large, at one k-point. In gaps over 2 eV the levels moved by 0.3% of the gap on average, the relaxation energies by 1.5% of their mean and the barriers by 5% of theirs. In narrower gaps those were 1.3%, 7% and 27%, the last mostly in a few cases. Cross-sections typically moved under twofold, but at worst by over 10⁵ (in Ge). By the later, fuller set of those repeats, about one in nine distances between the minima, and one in seven Huang–Rhys factors, moved by 10% or more. Searching 26 crossings in all coordinates changed their barriers by about 20% of their mean, and lowered 5 by over 0.1 eV. In a small cell, VASP's HSE06 repeated 172 sums of the two relaxation energies to 0.3% of their mean in the wider gaps, and to 0.5% in the narrower. In one more it ended in another electronic state, and was 55% higher. A barrier that rests on an extended curve is rough. Searching 61 defects again, with three times the random moves, found a lower state at 7 of their 183 stable charges (4%).", "definitions": "Q is the mass-weighted distance along the straight line from the higher charge's minimum (x = 0) to the lower's (x = 1). A charge's relaxation energy is its energy at the other's structure above its own minimum. Its phonon energy is from the cell's curvature along Q about that minimum, and its Huang–Rhys factor counts the phonons in its relaxation. A barrier on the curves is the least classical energy at which the two states meet, with the carrier at its band's edge. Tunnelling or a crossing off the line can make a real activation energy far lower, and a repulsive centre's field adds to it. Marcus's is (released − λ)²/4λ, for the mean relaxation energy λ, where the two are within twofold. A capture is inverted if it releases more than the final charge's relaxation energy. Light's energies are vertical ones, between the level and that band's edge. They're given where they lie in the gap and both charges keep the carrier on the defect, and don't show that it glows. A width is at half height, for a Gaussian. It takes one vibration along the line for all those in the cell, and so is narrower than they would give wherever soft and stiff ones both take part. A cross-section is for direct capture by many phonons alone, into one final structure, and is the coefficient over √(3kT/m), with the density-of-states mass. It leaves out capture through excited or hydrogen-like states, other vibrations, Auger capture and light, so a real one can be far larger. The carrier is taken to be in its band, though many oxides trap holes by themselves. A host's atom between the sites, with an empty site beside it, has sometimes just swung aside by about 1 Å, with its bonds whole. A small v is a vacancy.", "band_gap_eV": {"HSE06": 1.14, "DD-r²SCAN": 1.15, "HISS": 1.42, "r²SCAN": 0.77}, "level_above_valence_band_eV": {"HSE06": 0.55, "DD-r²SCAN": 0.46, "HISS": 0.75, "r²SCAN": 0.25}, "distance_between_the_minima_u½Å": {"HSE06": 1.82, "DD-r²SCAN": 1.91, "HISS": 2.05, "r²SCAN": 1.74}, "longest_move_of_an_atom_Å": {"HSE06": 0.11, "DD-r²SCAN": 0.12, "HISS": 0.13, "r²SCAN": 0.1}, "states": [{"charge": 2, "net_spin_μB": 0, "structure_in_HSE06": "One As lies on a 4-fold site of Si, with 3 Si at 2.43 Å and 1 As at 2.48 Å. One As lies on a 4-fold site of Si, with 3 Si at 2.43 Å and 1 As at 2.48 Å. Those two atoms are 2.49 Å apart.", "relaxation_energy_eV": {"HSE06": 0.22, "DD-r²SCAN": 0.23, "HISS": 0.3, "r²SCAN": 0.18}, "phonon_energy_meV": {"HSE06": 25, "DD-r²SCAN": 25, "HISS": 27, "r²SCAN": 24}, "Huang_Rhys_factor": {"HSE06": 8.6, "DD-r²SCAN": 9.2, "HISS": 11.0, "r²SCAN": 7.6}}, {"charge": 1, "net_spin_μB": 1, "structure_in_HSE06": "One As lies on a 4-fold site of Si, with 3 Si at 2.39 Å and 1 As at 2.70 Å. One As lies on a 4-fold site of Si, with 3 Si at 2.39 Å and 1 As at 2.70 Å. Those two atoms are 2.70 Å apart.", "relaxation_energy_eV": {"HSE06": 0.16, "DD-r²SCAN": 0.18, "HISS": 0.22, "r²SCAN": 0.14}, "phonon_energy_meV": {"HSE06": 20, "DD-r²SCAN": 21, "HISS": 21, "r²SCAN": 20}, "Huang_Rhys_factor": {"HSE06": 8.1, "DD-r²SCAN": 8.9, "HISS": 11.0, "r²SCAN": 7.0}}], "electron_capture": {"reaction": "As_Si–As_Si(+2) + e⁻ → As_Si–As_Si(+1)", "centre": "attractive", "energy_released_eV": {"HSE06": 0.59, "DD-r²SCAN": 0.69, "HISS": 0.67, "r²SCAN": 0.52}, "barrier_rests_on_an_extended_curve_in": "HSE06, DD-r²SCAN, HISS and r²SCAN", "barrier_on_the_curves_eV": {"HSE06": 0.54, "DD-r²SCAN": 0.73, "HISS": 0.49, "r²SCAN": "0.4 to 0.7, by where the extension begins"}, "Marcus's_barrier_eV": {"HSE06": 0.2, "DD-r²SCAN": 0.28, "HISS": 0.16, "r²SCAN": 0.2}, "emitted_light_eV": {"HSE06": 0.42, "DD-r²SCAN": 0.5, "HISS": 0.44, "r²SCAN": 0.38}, "its_width_at_0_K_eV": {"HSE06": 0.12, "DD-r²SCAN": 0.13, "HISS": 0.14, "r²SCAN": 0.1}, "absorbed_light_that_frees_the_carrier_eV": {"HSE06": 0.8, "DD-r²SCAN": 0.92, "HISS": 0.96, "r²SCAN": 0.71}, "doubts_on_the_cross_section": "In HSE06 the capture releases over three times its relaxation energy, where one vibration gives far too little, and other routes usually take over. An attractive centre often captures much faster through its hydrogen-like states.", "direct_multiphonon_cross_section_at_300_K_cm²": {"HSE06": 3e-17, "DD-r²SCAN": 1.5e-18, "HISS": 6.8e-17}, "its_range_among_the_hybrids_in_decades": 1.7, "in_HSE06": {"coupling_eV_per_u½Å": 0.047, "coupling_taken_at": "As_Si–As_Si(+1)", "Sommerfeld_factor_at_300_K": 15.0, "coefficient_at_300_K_cm³_per_s": 6.2e-10, "cross_section_cm²": {"150 K": 3.2e-18, "450 K": 1.6e-16}, "its_activation_energy_near_300_K_eV": 0.1}}, "hole_capture": {"reaction": "As_Si–As_Si(+1) + h⁺ → As_Si–As_Si(+2)", "centre": "repulsive", "energy_released_eV": {"HSE06": 0.55, "DD-r²SCAN": 0.46, "HISS": 0.75, "r²SCAN": 0.25}, "barrier_rests_on_an_extended_curve_in": "r²SCAN", "barrier_on_the_curves_eV": {"HSE06": 0.12, "DD-r²SCAN": 0.06, "HISS": 0.19, "r²SCAN": 0.01}, "Marcus's_barrier_eV": {"HSE06": 0.17, "DD-r²SCAN": 0.08, "HISS": 0.23, "r²SCAN": 0.01}, "emitted_light_eV": {"HSE06": 0.33, "DD-r²SCAN": 0.23, "HISS": 0.46, "r²SCAN": 0.07}, "its_width_at_0_K_eV": {"HSE06": 0.17, "DD-r²SCAN": 0.17, "HISS": 0.19}, "absorbed_light_that_frees_the_carrier_eV": {"HSE06": 0.72, "DD-r²SCAN": 0.64, "HISS": 0.97, "r²SCAN": 0.39}, "doubts_on_the_cross_section": "The coupling along the line is very weak, as it is where symmetry forbids it, so other vibrations, or a band just past the edge, may carry the capture.", "direct_multiphonon_cross_section_at_300_K_cm²": {"HSE06": 6.8e-24, "DD-r²SCAN": 4.1e-23, "HISS": 1e-24, "r²SCAN": 1.4e-22}, "its_range_among_the_hybrids_in_decades": 1.6, "in_HSE06": {"coupling_eV_per_u½Å": 0.0, "coupling_taken_at": "As_Si–As_Si(+2)", "Sommerfeld_factor_at_300_K": 0.042, "coefficient_at_300_K_cm³_per_s": 1.1e-16, "cross_section_cm²": {"150 K": "under 1e-24", "450 K": 2.7e-23}, "its_activation_energy_near_300_K_eV": 0.1}}, "agreement_between_methods": {"the_level_lies": {"in the gap's lower half": "HSE06, DD-r²SCAN and r²SCAN", "in the gap's upper half": "HISS"}, "the_lower_barrier_on_the_curves_is": {"the hole's": "HSE06, DD-r²SCAN and HISS"}, "the_electron's_capture_is": {"inverted": "HSE06, DD-r²SCAN, HISS and r²SCAN"}, "the_hole's_capture_is": {"inverted": "HSE06, DD-r²SCAN, HISS and r²SCAN"}, "range_of_λ_among_the_hybrids_as_percent_of_its_mean": 31}, "atoms_in_HSE06": {"orbital_that_takes_the_carrier": "By Löwdin's projections at x = 0.5 and one k-point, which can make like atoms differ, it has 23% on As2 (mostly p) and 23% on As1 (mostly p), and 9% on the half of the atoms that is furthest from the defect.", "bonds_and_near_distances_that_change_most_Å_from_+2_to_+1": ["As1–As2 2.485 → 2.703", "Si6–As2 2.430 → 2.387", "Si2–As1 2.430 → 2.387", "As1–Si5 2.430 → 2.387", "Si4–As1 2.430 → 2.387", "Si3–As2 2.430 → 2.387"], "columns": "atom | place at x = 0, in Å from the defect's middle | move to x = 1, in Å | moments at x = 0 and 1, in μB", "nearest_atoms": ["As1 | 0.72 0.72 0.72 | 0.06 0.06 0.06 | 0.00 0.22", "As2 | -0.72 -0.72 -0.72 | -0.06 -0.06 -0.06 | 0.00 0.22", "Si1 | 0.74 -2.09 -2.09 | -0.05 -0.02 -0.02 | 0.00 0.03", "Si2 | 2.09 2.09 -0.74 | 0.02 0.02 0.05 | 0.00 0.03", "Si3 | -2.09 0.74 -2.09 | -0.02 -0.05 -0.02 | 0.00 0.03", "Si4 | 2.09 -0.74 2.09 | 0.02 0.05 0.02 | 0.00 0.03", "Si5 | -0.74 2.09 2.09 | 0.05 0.02 0.02 | 0.00 0.03", "Si6 | -2.09 -2.09 0.74 | -0.02 -0.02 -0.05 | 0.00 0.03"]}, "curves_in_HSE06": {"columns": "x | Q in u½Å | the cell's energy in eV above its own minimum, of As_Si–As_Si(+2) | of As_Si–As_Si(+1). Brackets mark a point that the curve leaves out, as one charge's electrons are changing their state there or before it, and a dash one that wasn't obtained.", "points": ["-2.42 | -4.41 | 2.667 | –", "-1.92 | -3.49 | 1.456 | –", "-1.37 | -2.50 | 0.652 | (0.990)", "-0.76 | -1.38 | 0.174 | (0.490)", "0.00 | 0.00 | 0.000 | 0.165", "0.25 | 0.46 | 0.015 | 0.093", "0.50 | 0.91 | 0.059 | 0.041", "0.75 | 1.37 | 0.128 | 0.010", "1.00 | 1.82 | 0.220 | 0.000", "1.92 | 3.50 | 0.715 | 0.139", "2.92 | 5.33 | 1.476 | 0.592", "3.98 | 7.25 | (2.459) | 1.390", "5.11 | 9.32 | – | 2.592"]}, "host_crystal": {"primitive_cell_Å": ["0.0000 2.7221 -2.7221", "-2.7221 -2.7221 0.0000", "0.0000 2.7221 2.7221"], "supercell_matrix": [[-3, -6, -3], [-3, 0, 3], [-3, 0, -3]], "nearest_image_Å": 16.3, "means_over_directions_in_HSE06": {"optical_permittivity": 11.22, "static_permittivity": 11.2}, "masses_of_one_band_and_valley_in_HSE06": {"electron": {"density_of_states": 0.32, "harmonic_mean": 0.26}, "hole": {"density_of_states": 0.57, "harmonic_mean": 0.22}}}, "notes_on_the_results": {"notes_with_values_in_HSE06_unless_they_name_another_method": ["In the search for starts this pair at +2 and +1 lay above its separated parts at every Fermi level, so there it isn't bound, and would last only while they can't move."]}, "run_times": ["HSE06 relaxation and search for lower electronic states in our DFT code, 3 runs (216 atoms): 27 to 33 s each on one H100.", "HSE06 in our DFT code: both charges' relaxations, the points of both curves, and the searches for lower electronic states (216 atoms): 279 s on one H100.", "HSE06 relaxation of the perfect supercell, and band edges in the primitive cell, in our DFT code (216 atoms): 23 s on one H200.", "HSE06 electron–phonon couplings with the band edges in our DFT code (216 atoms): 235 s on one H100.", "DD-r²SCAN in our DFT code: both charges' relaxations, the points of both curves, and the searches for lower electronic states (216 atoms): 550 s on one H100.", "DD-r²SCAN relaxation of the perfect supercell, and band edges in the primitive cell, in our DFT code (216 atoms): 20 s on one H200.", "HISS in our DFT code: both charges' relaxations, the points of both curves, and the searches for lower electronic states (216 atoms): 297 s on one H100.", "HISS relaxation of the perfect supercell, and band edges in the primitive cell, in our DFT code (216 atoms): 29 s on one H100.", "r²SCAN in our DFT code: both charges' relaxations, the points of both curves, and the searches for lower electronic states (216 atoms): 2,866 s on 32 vCPUs (AMD EPYC 9755).", "r²SCAN relaxation of the perfect supercell, and band edges in the primitive cell, in our DFT code (216 atoms): 44 s on 32 vCPUs (AMD EPYC)."]}